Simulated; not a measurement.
{"formula": "EuFe2Br8", "space_group": "C2/m", "property": "refractive index and optical absorption", "method": {"name": "r²SCAN+U+rVV10 by independent particles, moved to HSE06's gap, without excitons, local fields, phonons or spin–orbit coupling", "program": "dft", "known_error": "We have no test on magnets, and in our tests on 54 other crystals with direct gaps over 1.2 eV, it missed the refractive index measured below the gap by 3% on average."}, "notes": ["HSE06 can hold up moments and open a false gap in a compound that is really a metal, as many with one d electron or a mixed valence are.", "The onsets share the error of HSE06's gap. In our tests on three rock-salt chalcogenides of divalent europium, HSE06's gap was 1 to 1.5 eV narrower than the measured one, and we have no test on its other compounds.", "The remaining notes are on the crystal's structure and ground state.", "r²SCAN can make the volume of a compound of divalent Eu 5% too small.", "Going by its formulas, the lowest mixture of competing phases holds more trivalent Eu than the crystal does. r²SCAN binds that ion too weakly, and so puts the crystal too low against that mixture, by up to about 30 meV per atom.", "r²SCAN puts europium's filled 4f states too high, so the real gap may be much wider than r²SCAN's.", "r²SCAN+U+rVV10 can choose the wrong magnetic order, or give one to a crystal that really has none."], "caution": "The crystal's structure or ground state is in some doubt; see the notes after the results.", "structure": {"cell": {"a": 13.908, "b": 7.91, "c": 6.65, "beta": 95.82}, "sites": [["Eu", "2a", 0, 0, 0], ["Fe", "4i", 0.1825, 0, 0.6336], ["Br", "4i", 0.1809, 0, 0.2742], ["Br", "4i", 0.342, 0, 0.7682], ["Br", "8j", 0.094, 0.2387, 0.7386]], "relaxed_in": "r²SCAN+U+rVV10 (U = 2.5 eV on Fe)", "starting_structure": "a guess, made by putting other elements into another crystal's structure, and relaxing or resizing it with learned potentials"}, "values": {"refractive_index_at_long_wavelengths": 2.16, "electronic_permittivity": 4.73, "refractive_index_at_589_nm": 1.62, "refractive_index_at_589_nm_by_polarisation": {"at 7° from c": 1.08, "nearly perpendicular to the bc plane": 1.89, "along b": 1.88}, "birefringence_at_long_wavelengths": 0.615, "birefringence_at_589_nm": 0.81, "abbe_number": null, "onset_of_direct_absorption_at_1_per_μm_eV": 1.25, "onset_above_band_gap_eV": 0.0, "onset_of_direct_absorption_at_10_per_μm_eV": 1.27, "direct_absorption_at_589_nm_per_μm": 6.8, "efficiency_of_an_ideal_solar_cell_0.5_μm_thick_by_direct_absorption_percent": 26.5}, "ground_state": {"method": "r²SCAN+U+rVV10", "program": "dft", "energy_above_hull_meV_per_atom": 74, "magnetic_order": "antiferromagnetic", "kind_of_order_is_decided_in_this_method": false}, "notes_on_the_results": {"notes": ["Every transition is moved up by 1.09 eV, which makes the least direct gap 1.25 eV, as in HSE06. That is also its band gap.", "The transition across r²SCAN+U+rVV10's least direct gap is weak: its Kane energy 2|p|²/m is 0.01 eV, as a mean over polarisations. No transition at that point up to 3.0 eV higher has a mean Kane energy of 1 eV. But absorption is strong just above that gap, so the transition across the least direct gap doesn't describe the edge.", "Some polarisation reaches 1 per μm at 1.25 eV, and each has done so by 2.95 eV. But they don't all reach it at once until 3.21 eV.", "Up to 8 eV, the mean ε₂, smoothed by 0.1 eV, has 6 peaks, of which the lowest in energy and the most prominent are 6.3 at 1.3 eV, 1.2 at 2.0 eV, 3.8 at 3.8 eV and 2.6 at 6.9 eV.", "Light of 589 nm lies above the direct gap, so the index there is the real part of a complex one, which we haven't tested and which can change fast with the wavelength. The mean index doesn't rise from 656 nm to 486, where it is 1.89 and 1.82, so it has no Abbe number.", "The mean indices, the absorption, its onsets and the efficiency are from n and k averaged over the three principal polarisations, whose permittivities are the eigenvalues of the complex tensor. The electronic permittivity is the mean of those eigenvalues in the static limit, and so needn't be the mean index squared. At 589 nm the three polarisations have indices of 1.10, 1.88 and 1.88, and coefficients 4πk/λ of 12, 8.3 and 0.45 per μm. The principal polarisations aren't all linear here, so their indices differ from those of linear ones, which give the birefringence. The onsets that are given for single polarisations are for linear ones, which needn't be these. Where the polarisations differ much, a real film or powder can be far from their mean, depending on its grains' size and orientation.", "Sunlight (AM1.5G) offers 37.5 mA/cm² above the band gap of 1.25 eV, of which a film 500 nm thick on a mirror, with no reflection at its front, absorbs 30.2. With only the radiative loss of a perfect absorber with that gap, a film's efficiency would be 26.5%. That is as uncertain as the absorption near the edge.", "The shift exceeds the gap that it corrects, so the strength of the absorption near the edge is uncertain. Where that absorption is strong, the index is uncertain too, even at long wavelengths. In a magnet one shift for all transitions is crude, and those within an ion's own shell, which colour many such crystals, are missing. Local fields would lower the index and the absorption most for light polarised perpendicular to its chains. r²SCAN+U+rVV10 misplaces the f levels of Eu, so the transitions from or to them are unreliable.", "The remaining notes are on the crystal's structure and ground state.", "The crystal's relaxation moved far from the starting structure."]}, "run_times": {"this_property": ["HSE06 single point with band energies (22 atoms, 18 k-points, bands at 7 k-points, spin-polarised): 48 s on 32 vCPUs (Intel Xeon).", "r²SCAN+U+rVV10 single point with independent-particle optics (22 atoms, 60 k-points, 30-point k-mesh for the optics, 274 bands, k·p interpolation between the k-points, spin-polarised): 79 s on 16 vCPUs (AMD EPYC).", "r²SCAN+U+rVV10 single point with independent-particle optics (22 atoms, 60 k-points, 1 k-point for the optics, 74 empty bands, spin-polarised): 1.9 min on 16 vCPUs (AMD EPYC).", "Together these used 77 vCPU-minutes."]}}